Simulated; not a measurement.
{"formula": "Ca3Nd2PuN6", "space_group": "C2/m", "property": "refractive index and optical absorption", "method": {"name": "r²SCAN by independent particles, moved to HSE06's gap, without excitons, local fields, phonons or spin–orbit coupling", "program": "our DFT code", "known_error": "We have no test on magnets or with 4f electrons held in the core, and in our tests on 54 other crystals with direct gaps over 1.2 eV, it missed the refractive index measured below the gap by 3% on average."}, "notes": ["Spin–orbit coupling, which is left out, splits a partly filled f shell, and may change the gap and this spectrum markedly.", "The onsets share the error of HSE06's gap. We have no test on such magnets, and in our tests on four magnetic dioxides of actinides HSE06 missed the measured gap by 0.3 eV on average.", "Coordinates of k are in the reciprocal axes of the conventional cell.", "The remaining notes are on the crystal's structure and ground state.", "Nd is calculated as trivalent, with its 4f electrons held in the core, so their moment and levels are left out. Its PAW file is pslibrary's, regenerated with an added f projector that was set by agreement with VASP.", "A partly filled 5f shell has several states in r²SCAN, and a calculation can end in one that is up to 0.1 eV per atom above the lowest, with another gap and another ranking of the magnetic orders.", "r²SCAN puts the filled 5f levels of plutonium too high and the empty ones too low, so the real gap may be much wider than r²SCAN's. Spin–orbit coupling, which is left out, splits the 5f bands of plutonium, and may change the band gap markedly.", "r²SCAN can choose the wrong magnetic order, or give one to a crystal that really has none."], "caution": "The crystal's structure or ground state is in some doubt; see the notes after the results.", "values": {"refractive_index_at_long_wavelengths": 2.79, "electronic_permittivity": 7.77, "refractive_index_at_589_nm": 3.0, "refractive_index_at_589_nm_by_polarisation": {"along b": 2.89, "nearly perpendicular to the ab plane": 2.89, "at 4° from a": 3.22}, "birefringence_at_long_wavelengths": 0.258, "birefringence_at_589_nm": 0.329, "abbe_number": null, "onset_of_direct_absorption_at_1_per_μm_eV": 1.57, "onset_above_band_gap_eV": 0.24, "onset_of_direct_absorption_at_10_per_μm_eV": 1.66, "direct_absorption_at_589_nm_per_μm": 6.3, "efficiency_of_an_ideal_solar_cell_0.5_μm_thick_by_direct_absorption_percent": 24.8}, "structure": {"cell": {"a": 6.135, "b": 10.666, "c": 6.077, "beta": 109.77}, "sites": [["Ca", "2a", 0, 0, 0], ["Ca", "4g", 0, 0.3344, 0], ["Nd", "4h", 0, 0.1699, 0.5], ["Pu", "2d", 0, 0.5, 0.5], ["N", "4i", 0.2874, 0, 0.71], ["N", "8j", 0.2297, 0.3472, 0.7314]], "relaxed_in": "r²SCAN", "starting_structure": "a calculated one from the Alexandria database"}, "ground_state": {"method": "r²SCAN", "program": "our DFT code", "energy_above_hull_meV_per_atom": 27, "magnetic_order_without_4f_moments": "ferromagnetic", "kind_of_order_is_decided_in_this_method": false}, "notes_on_the_results": {"notes": ["Every transition is moved up by 0.88 eV, which makes the least direct gap 1.57 eV, as in HSE06. The band gap in HSE06 is 1.33 eV, and without phonons nothing is absorbed between the two.", "The transition across r²SCAN's least direct gap, at the zone-boundary point k = (0.5, 0.5, −0.5), is forbidden or nearly so: its Kane energy 2|p|²/m is under 0.01 eV. The first transition at that point whose mean Kane energy is 1 eV or more lies 1.41 eV higher. But absorption is strong just above that gap, so the transition across the least direct gap doesn't describe the edge.", "The polarisations' onsets lie close together: their spread, from where one reaches 1 per μm to where all do, is 0.05 eV.", "Up to 9 eV, the mean ε₂, smoothed by 0.1 eV, has peaks of 2.7 at 1.7 eV, 3.6 at 2.4 eV, 7.3 at 3.3 eV and 7.2 at 4.4 eV.", "Light of 589 nm lies above the direct gap, so the index there is the real part of a complex one, which we haven't tested and which can change fast with the wavelength. The mean index doesn't rise from 656 nm to 486, where it is 2.97 and 2.92, so it has no Abbe number.", "Sunlight (AM1.5G) offers 35.2 mA/cm² above the band gap of 1.33 eV, of which a film 500 nm thick on a mirror, with no reflection at its front, absorbs 26.3 by direct transitions. With only the radiative loss of a perfect absorber with that gap, a film's efficiency would be 24.8%. That is as uncertain as the absorption near the edge.", "The shift exceeds the gap that it corrects, so the strength of the absorption near the edge is uncertain. Where that absorption is strong, the index is uncertain too, even at long wavelengths. In a magnet one shift for all transitions is crude, and those within an ion's own shell, which colour many such crystals, are missing. With Pu, spin–orbit coupling could lower the edge by anything from almost nothing to about 1.2 eV, and no value from this spectrum is corrected for that. If p, d or f levels of Pu form a band edge, spin–orbit coupling mixes them, which can brighten a weak or forbidden transition, though not one that parity forbids. The 4f electrons of Nd are held in the core, so every transition from or to them is missing, and the real crystal can absorb light below these onsets. r²SCAN misplaces the f levels of Pu, so the transitions from or to them are unreliable.", "The remaining notes are on the crystal's structure and ground state.", "The ground state's moments on plutonium are the spins alone, without the orbital moments that spin–orbit coupling brings. The real moments on plutonium, and their order, may be quite different, or they may vanish.", "The magnetic order is undecided, since the lowest states are too close to rank with confidence.", "The gap depends on the order: in r²SCAN and on the same k-points, another state, with opposed spins and no net moment, has a gap that is 0.09 eV wider."]}, "run_times": {"this_property": ["Our DFT code, HSE06 single point with band energies (12 atoms, 36 k-points, bands at 8 k-points, spin-polarised): 2.5 min on 16 vCPUs (AMD EPYC).", "Our DFT code, PBEsol+U single point, 4 runs (12 atoms, 18 k-points, spin-polarised): 17 to 20 s each on 4 vCPUs (Intel Xeon), summing to 72 s.", "Our DFT code, PBEsol+U search for the lowest filling of the orbitals (12 atoms, 18 k-points, spin-polarised, light settings): 65 s on 4 vCPUs (Intel Xeon).", "Our DFT code, HSE06 single point (12 atoms, 36 k-points, spin-polarised): 2.1 min on 16 vCPUs (Intel Xeon).", "Our DFT code, r²SCAN single point with independent-particle optics, 2 runs (12 atoms, 288 k-points, spin-polarised): 94 s (1 k-point for the optics, 54 empty bands) and 14 min (77 empty bands, k·p interpolation between the k-points) on 16 vCPUs (Intel Xeon).", "Together these used 5.7 vCPU-hours."]}}